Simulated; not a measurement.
{"material": "amorphous Ti₅₃Ta₃₀Al₁₇ oxide", "family": "optical oxide films and glasses", "design": {"base": "Ti", "second": "Ta", "second_percent": 30, "third": "Al", "third_percent": 17, "fourth": null, "fourth_percent": 0}, "nominal_atomic_percent": {"Al": 5.55, "O": 67.37, "Ta": 9.79, "Ti": 17.29}, "method": "One cell of this glass, which learned potentials quenched from the melt and DFT then relaxed. One cell's values scatter about the glass's. Springs kept the hot anions from pairing. So fast a quench leaves more disorder than a real glass has, and the composition may really crystallise or unmix. VASP then calculated the cells in r²SCAN+rVV10 at one k-point, without spin. A cell counts as relaxed if no force is over 0.15 eV/Å. A learned potential proposes how the ions follow a strain or a field, and directions in which it slides are pinned. That can leave one cell's modulus a fifth too high. The moduli are Voigt's averages, an upper bound. Neighbours are counted within 1.32 times the cation's usual distance to its three nearest anions, and their means are over the cations. The mean bond length averages each kind of bond's median. The formation energy is from the elements' crystals and molecules, whose runs had their own cutoff and k-meshes, with no correction. The electrons' responses are plain r²SCAN's. The spectrum is of independent electrons on a finer mesh, with the empty bands raised by HSE06's shift. Tauc's line is fitted where α is 30,000 to 200,000 per cm, and no gap is given where it ends well below the cells' lowest transitions. The index is at 633 nm, from ε∞ in a finite field, with that spectrum's dispersion.", "check_against_measurements": {"summary": "Against measurements on dense films and bulk glasses of oxides and oxynitrides, this method's mean error, and its root-mean-square error in a change, were: density 1% low and 5% (45 cases); Young's modulus 18% low and 21% (29 cases); index 1% high and 3% (34 cases); dielectric constant κ 3% low and 37% (76 cases); Tauc gap 13% low and 23% (31 cases, and 1 with no value). Over amorphous materials of all sorts, they were 1% high and 2% for 50 bond lengths, and 1% high and 13% for 53 coordination numbers. No formation energy or thermal conductivity was compared.", "properties": {"density": {"bar": "met", "least_change_taken_as_resolved": "12%"}, "Young's modulus": {"bar": "missed, with an error in a change of 21% (23% among films), against a bar of 11% and 64% for predicting no change", "least_change_taken_as_resolved": "26%"}, "refractive index": {"bar": "missed, with an error in a change of 4.1% among films, against a bar of 3.5% and 19% for predicting no change", "least_change_taken_as_resolved": "7%"}, "dielectric constant κ": {"bar": "missed, with an error in a change of 37% (45% among films), against a bar of 15% and 90% for predicting no change", "least_change_taken_as_resolved": "57%"}, "Tauc gap": {"bar": "missed, with an error in a change of 23%, against a bar of 9% and 39% for predicting no change", "least_change_taken_as_resolved": "26%"}, "mean bond length": {"bar": "missed, with an error in a change of 2.7% among films, against a bar of 2% and 22% for predicting no change", "least_change_taken_as_resolved": "4%"}, "mean coordination number": {"bar": "missed, with an error in a change of 13% (15% among films), against a bar of 10% and 69% for predicting no change", "least_change_taken_as_resolved": "17%"}}}, "atoms_in_the_cell": {"Al": 6, "O": 70, "Ta": 10, "Ti": 18}, "density_g_per_cm3": 5.281, "youngs_modulus_gpa": 128.008, "mean_coordination": 5.529, "mean_bond_length_angstrom": 1.942, "formation_energy_ev_per_atom": -3.197, "bulk_modulus_gpa": 99.323, "shear_modulus_gpa": 49.801, "failures": [], "structure_from_the_learned_potential": {"cubic_cell_side_angstrom": 10.765, "positions_angstrom": {"Al": [[1.048, 4.753, 4.698], [2.093, 2.372, 6.739], [4.025, 5.125, 8.6], [2.392, 9.105, 1.761], [5.181, 2.788, 8.232], [9.021, 3.445, 3.5]], "O": [[0.899, 5.248, 0.346], [3.591, 3.511, 7.471], [2.812, 8.575, 6.111], [0.052, 4.826, 7.371], [9.218, 2.407, 7.062], [3.44, 5.666, 4.166], [4.588, 7.79, 4.47], [5.147, 9.491, 10.554], [7.475, 2.179, 3.134], [7.263, 8.593, 9.255], [9.28, 7.77, 3.037], [4.873, 6.977, 1.084], [1.425, 2.108, 2.778], [1.123, 2.624, 8.235], [8.212, 5.046, 7.457], [7.536, 1.004, 5.363], [9.728, 6.673, 5.678], [8.053, 8.862, 5.329], [7.093, 6.152, 9.673], [6.99, 3.854, 0.349], [1.031, 2.863, 10.588], [4.508, 3.896, 9.948], [7.051, 2.506, 8.656], [2.506, 0.449, 10.449], [3.192, 1.022, 6.769], [8.246, 4.919, 2.65], [9.095, 6.087, 0.647], [4.681, 1.205, 8.994], [7.361, 7.766, 0.8], [4.42, 6.879, 9.229], [3.837, 6.092, 6.961], [10.221, 4.118, 4.715], [0.876, 10.104, 2.146], [4.897, 1.728, 3.747], [1.669, 7.584, 8.309], [8.943, 10.568, 7.375], [1.475, 6.186, 5.657], [6.588, 10.571, 7.745], [6.572, 7.103, 3.374], [0.878, 8.184, 4.028], [1.934, 8.176, 0.32], [5.371, 4.75, 2.429], [10.12, 10.285, 4.574], [0.875, 1.226, 5.751], [3.194, 3.719, 1.452], [6.099, 8.245, 6.697], [1.202, 5.007, 2.984], [9.972, 3.369, 1.808], [10.371, 0.634, 10.615], [3.758, 10.267, 1.817], [9.031, 7.712, 7.954], [4.957, 10.191, 5.404], [7.876, 3.698, 5.039], [5.748, 1.941, 6.65], [9.822, 8.665, 10.71], [0.091, 8.73, 6.485], [2.26, 5.243, 9.138], [8.716, 10.501, 2.068], [5.117, 1.685, 0.918], [5.713, 4.554, 8.032], [5.274, 4.074, 5.181], [9.821, 1.745, 3.723], [0.835, 0.011, 8.204], [6.211, 9.967, 3.388], [3.004, 7.689, 2.687], [9.391, 4.008, 9.773], [2.615, 10.647, 4.089], [10.518, 6.415, 9.268], [2.177, 3.578, 5.409], [3.959, 9.443, 8.278]], "Ta": [[0.933, 0.655, 3.87], [0.523, 4.243, 9.243], [2.482, 7.482, 4.626], [6.342, 2.53, 4.78], [4.655, 0.03, 7.189], [8.727, 7.371, 9.905], [4.774, 6.505, 2.908], [5.76, 7.756, 10.345], [5.072, 3.543, 0.917], [1.33, 3.723, 1.665]], "Ti": [[1.057, 1.141, 9.642], [3.348, 7.828, 7.677], [4.306, 0.354, 10.672], [9.874, 8.266, 4.728], [8.105, 6.739, 2.262], [6.211, 8.704, 4.769], [7.588, 8.959, 7.353], [10.658, 10.544, 6.723], [10.667, 6.928, 7.228], [1.463, 6.802, 10.094], [8.753, 4.271, 0.797], [4.493, 0.005, 3.51], [7.324, 4.458, 8.862], [9.271, 4.048, 6.372], [7.688, 1.322, 7.315], [10.108, 10.098, 1.043], [8.443, 0.597, 3.68], [3.733, 4.646, 5.815]]}}, "structure_relaxed_by_dft": {"cubic_cell_side_angstrom": 10.752, "positions_angstrom": {"Al": [[1.044, 4.755, 4.69], [2.09, 2.37, 6.728], [4.01, 5.119, 8.598], [2.391, 9.096, 1.759], [5.172, 2.79, 8.235], [9.003, 3.423, 3.501]], "O": [[0.89, 5.264, 0.351], [3.586, 3.509, 7.464], [2.805, 8.577, 6.128], [0.061, 4.81, 7.343], [9.229, 2.39, 7.025], [3.433, 5.669, 4.18], [4.576, 7.791, 4.477], [5.168, 9.484, 10.55], [7.477, 2.179, 3.123], [7.275, 8.61, 9.254], [9.275, 7.763, 3.017], [4.884, 6.948, 1.073], [1.429, 2.114, 2.793], [1.126, 2.619, 8.223], [8.213, 5.04, 7.458], [7.515, 0.994, 5.347], [9.706, 6.659, 5.659], [8.036, 8.856, 5.332], [7.085, 6.162, 9.648], [6.969, 3.87, 0.332], [1.03, 2.868, 10.58], [4.502, 3.873, 9.929], [7.043, 2.503, 8.65], [2.495, 0.445, 10.44], [3.189, 1.022, 6.754], [8.229, 4.899, 2.651], [9.078, 6.067, 0.645], [4.679, 1.197, 8.972], [7.365, 7.761, 0.807], [4.413, 6.865, 9.22], [3.815, 6.09, 6.962], [10.209, 4.103, 4.702], [0.877, 10.097, 2.127], [4.891, 1.739, 3.714], [1.649, 7.564, 8.307], [8.935, 10.555, 7.373], [1.457, 6.194, 5.653], [6.585, 10.574, 7.733], [6.566, 7.097, 3.378], [0.878, 8.197, 4.029], [1.967, 8.173, 0.312], [5.36, 4.73, 2.446], [10.091, 10.269, 4.56], [0.882, 1.217, 5.739], [3.182, 3.709, 1.435], [6.074, 8.25, 6.709], [1.201, 5.02, 2.98], [9.964, 3.36, 1.815], [10.336, 0.646, 10.589], [3.755, 10.257, 1.803], [9.022, 7.708, 7.94], [4.969, 10.192, 5.392], [7.864, 3.685, 5.046], [5.747, 1.955, 6.639], [9.851, 8.636, 10.701], [0.088, 8.718, 6.478], [2.252, 5.232, 9.134], [8.703, 10.474, 2.056], [5.134, 1.665, 0.909], [5.704, 4.562, 8.027], [5.272, 4.077, 5.176], [9.808, 1.729, 3.725], [0.834, 0.003, 8.201], [6.2, 9.948, 3.371], [3.016, 7.69, 2.689], [9.377, 4.002, 9.765], [2.618, 10.612, 4.078], [10.489, 6.372, 9.235], [2.17, 3.585, 5.407], [3.952, 9.434, 8.301]], "Ta": [[0.929, 0.641, 3.86], [0.511, 4.243, 9.221], [2.482, 7.486, 4.634], [6.322, 2.529, 4.764], [4.648, 0.025, 7.192], [8.735, 7.364, 9.89], [4.773, 6.503, 2.909], [5.773, 7.736, 10.327], [5.048, 3.527, 0.927], [1.306, 3.717, 1.67]], "Ti": [[1.059, 1.145, 9.634], [3.34, 7.827, 7.689], [4.309, 0.341, 10.655], [9.858, 8.251, 4.71], [8.095, 6.722, 2.256], [6.198, 8.697, 4.773], [7.581, 8.959, 7.358], [10.649, 10.534, 6.718], [10.654, 6.921, 7.214], [1.448, 6.799, 10.097], [8.726, 4.254, 0.8], [4.49, 0.006, 3.489], [7.313, 4.45, 8.856], [9.262, 4.042, 6.357], [7.682, 1.329, 7.296], [10.097, 10.096, 1.028], [8.432, 0.576, 3.67], [3.731, 4.642, 5.816]]}}, "run_times": ["melt and quench on the learned potential PET-MAD-S 1.6 (with VASP's single points, to correct its pressure), 6 runs (98 to 104 atoms): 6,230 to 6,889 s each on 4 vCPUs (AMD EPYC).", "r²SCAN+rVV10 relaxation in VASP, 6 runs (98 to 104 atoms): 602 to 1,978 s each on 16 vCPUs (AMD EPYC, Intel Xeon).", "r²SCAN response to a field in VASP, 4 runs (98 to 104 atoms): 1,147 to 2,300 s each on 16 vCPUs (AMD EPYC, Intel Xeon).", "r²SCAN+rVV10 force constants in VASP, 4 runs (98 to 104 atoms): 665 to 764 s each on 16 vCPUs (AMD EPYC).", "r²SCAN+rVV10 elastic constants in VASP, 6 runs (98 to 104 atoms): 1,020 to 4,353 s each on 16 vCPUs (AMD EPYC, Intel Xeon).", "HSE06 levels in VASP, 4 runs (98 to 104 atoms): 202 to 397 s each on 16 vCPUs (AMD EPYC).", "r²SCAN optical spectrum in VASP, 4 runs (98 to 104 atoms): 655 to 1,087 s each on 16 vCPUs (AMD EPYC)."]}